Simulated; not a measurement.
{"formula": "AgPd(SO4)2", "space_group": "C2/m", "property": "dielectric response", "method": {"name": "r²SCAN finite displacements for the vibrations and the Born charges, by forces and Berry phases, and PBEsol+U (U = 3.5 eV on Pd) perturbation theory for the electronic permittivity, at 0 K, in its magnetic order", "program": "dft", "known_error": "In our tests on magnetic insulators, nearly all with a U, PBEsol's electronic permittivity on its own structures was typically 17% above the measured one (17 crystals, whose mean errors ran from 5 to 40%), and in CrN, where it stood in as it does here, both permittivities were about 35% above those of one measured film, but no tested crystal had a moment on a 4d or 5d metal."}, "notes": ["The indices and the reflectance, at normal incidence, hold well below the gap and above the vibrations, and the polarisability is by Clausius and Mossotti's relation. A single permittivity is a mean over directions, and the single index and the reflectance follow from the mean electronic permittivity. The principal indices are listed lowest first, and the birefringence is their spread.", "Tensors have x along a and y in the plane of a and b, and a Born tensor is that of the atom at its site's listed position, with a row for each direction of the field. An element's sites are numbered in the structure's order.", "The listed frequencies are harmonic, at Γ and transverse, with each degenerate set given once. Stability away from Γ wasn't calculated.", "The remaining notes are on the crystal's structure and ground state.", "r²SCAN can choose the wrong magnetic order, or give one to a crystal that really has none."], "caution": "Some of these results are doubtful; see the notes after them.", "values": {"static_permittivity": 15.3, "electronic_permittivity": 10.6, "ionic_permittivity": 4.69, "refractive_index": 3.26, "principal_refractive_indices": [2.349, 2.858, 4.267], "birefringence": 1.918, "reflectance_below_the_gap": 0.282, "electronic_polarisability_Å3_per_formula_unit": 28.1, "static_permittivity_tensor": [[15.2, 0, -6.0], [0, 18.2, 0], [-6.0, 0, 12.6]], "electronic_permittivity_tensor": [[12.5, 0, -6.3], [0, 8.17, 0], [-6.3, 0, 11.2]], "born_charges_e": [{"site": "Ag", "mean": 1.27, "tensor": [[0.83, 0, 0.33], [0, 1.35, 0], [0.39, 0, 1.63]]}, {"site": "Pd", "mean": 2.78, "tensor": [[2.96, 0, -0.4], [0, 3.56, 0], [0.08, 0, 1.83]]}, {"site": "S", "mean": 4.16, "tensor": [[4.06, 0, 2.22], [0, 6.28, 0], [-0.87, 0, 2.15]]}, {"site": "O1", "mean": -1.44, "tensor": [[-2.45, 0, -1.92], [0, -1.0, 0], [-0.27, 0, -0.87]]}, {"site": "O2", "mean": -1.29, "tensor": [[-1.01, 0, -0.22], [0, -1.59, 0], [0.43, 0, -1.25]]}, {"site": "O3", "mean": -1.73, "tensor": [[-1.25, -1.24, -0.02], [-1.11, -3.07, 0.43], [0.23, 1.09, -0.88]]}], "infrared_active_frequencies_cm-1": [54, 83, 115, 122, 176, 186, 240, 268, 351, 413, 510, 559, 571, 663, 861, 901, 1084, 1208], "permittivity_that_each_adds": [1.55, 0.01, 0.06, 0.41, 0.12, 0.06, 0.27, 0.84, 0.02, 0.05, 0.07, 0.02, 0.09, 0.05, 0.67, 0.16, 0.17, 0.08], "other_optical_frequencies_cm-1": [78, 105, 150, 176, 260, 265, 393, 479, 555, 567, 644, 846, 913, 1105, 1260], "highest_polar_longitudinal_frequency_cm-1": 1238}, "structure": {"cell": {"a": 8.281, "b": 5.158, "c": 7.241, "beta": 88.09}, "sites": [["Ag", "2a", 0, 0, 0], ["Pd", "2c", 0, 0, 0.5], ["S", "4i", 0.3614, 0, 0.7185], ["O", "4i", 0.2643, 0, 0.5548], ["O", "4i", 0.2767, 0, 0.8966], ["O", "8j", 0.0286, 0.2629, 0.2872]], "relaxed_in": "r²SCAN", "starting_structure": "a calculated one, made by putting other elements into a structure from the Materials Project or the Crystallography Open Database and relaxing it with the learned potential PET-OMat"}, "ground_state": {"method": "r²SCAN", "program": "dft", "energy_above_hull_meV_per_atom": 0, "magnetic_order": "antiferromagnetic"}, "notes_on_the_results": {"notes": ["Perturbation theory here doesn't take r²SCAN with spin, so the electronic permittivity is PBEsol+U's, on the same structure. HSE06 gave no electronic permittivity. The response to a field didn't converge with the k-points of our usual mesh, and no finer one was run. So PBEsol stood in for HSE06, with a U of 3.5 eV on Pd. In our tests PBEsol+U's value was 8 to 34% above HSE06's in seven magnets, and 81% in one with a narrow gap, so it doesn't compare well with another crystal's in HSE06.", "Of the 4.69 that the ions add to the mean permittivity, 1.55 comes from the vibration at 54 cm⁻¹ (kinetic energy 72% Ag and 14% O), 0.84 from that at 268 cm⁻¹ (57% O and 42% Pd) and 0.67 from that at 861 cm⁻¹ (61% O and 39% S). The polar vibrations' mean frequency, weighted by what each adds and taken over inverse squares, is 89 cm⁻¹.", "The lowest optical vibration's kinetic energy is 72% Ag and 14% O, and the highest one's 55% O and 45% S.", "With so narrow a gap the electronic permittivity can be far off.", "Whether it has a gap depends on its magnetic state, since it is a metal in at least one other that was tried.", "The structure's symmetry forbids piezoelectricity.", "A comparison in PBEsol, with a U of 3.5 eV on Pd, on the crystal relaxed again, gave no result. In PBEsol+U the least direct gap is only 0.27 eV, under our limit of 0.3 eV, below which the response to a field may not be converged. That relaxation, and any run in PBEsol with phonons or Berry phases, count in this record's times, but not in its values.", "A separate calculation in HSE06, on the structure that is given, and free to go on to a finer k-mesh, gave a mean electronic permittivity of 4.64. HSE06 was usually the nearer to measurement in our tests on magnets, so this record's electronic permittivity and indices may be too high by more than its known error says. But with so narrow a gap HSE06's can be far off too.", "The remaining notes are on the crystal's structure and ground state.", "Without a U, the gap in r²SCAN of a compound with moments on an open d shell can be several times too narrow."]}, "run_times": {"this_property": ["r²SCAN finite-difference Γ-point phonons with their ground state (24 atoms, 135 k-points, spin-polarised): 18 min on 16 vCPUs (AMD EPYC).", "r²SCAN single point with Berry-phase polarisation, 23 runs (24 atoms, 245 k-points, spin-polarised): 31 to 97 s each on 16 vCPUs (AMD EPYC), summing to 25 min.", "HSE06 single point (24 atoms, 24 k-points, spin-polarised): 49 s on 16 vCPUs (AMD EPYC).", "HSE06 DFPT permittivity and Born charges with their ground state (24 atoms, 24 k-points, spin-polarised): 45 min on 32 vCPUs (AMD EPYC).", "PBEsol+U single point, 6 runs (24 atoms, spin-polarised): from 12 s (24 k-points, light settings) to 22 s (36 k-points) on 4 vCPUs (AMD EPYC), summing to 93 s.", "PBEsol+U single point, 3 runs (24 atoms, spin-polarised): from 16 s (135 k-points) to 29 s (192 k-points) on 16 vCPUs (AMD EPYC), summing to 64 s.", "PBEsol+U search for the lowest filling of the orbitals, 3 runs (24 atoms, 9 k-points, spin-polarised, light settings): 6 to 7 s each on 4 vCPUs (AMD EPYC), summing to 20 s.", "PBEsol+U single point with band energies, 5 runs (24 atoms, 135 k-points, spin-polarised): from 18 s (bands at 15 k-points) to 43 s (bands at 114 k-points) on 16 vCPUs (AMD EPYC), summing to 2.2 min.", "PBEsol+U DFPT permittivity and Born charges with their ground state (24 atoms, 135 k-points, further k-points of its own for the field's response, spin-polarised): 4.7 min on 16 vCPUs (AMD EPYC).", "PBEsol+U relaxation (24 atoms, 60 k-points, spin-polarised, 9 steps): 32 s on 16 vCPUs (AMD EPYC).", "Together these used 38 vCPU-hours."]}}